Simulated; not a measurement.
{"formula": "LiBiCu2O4", "space_group": "P4/nmm", "property": "relaxed structure and formation energy", "method": {"name": "r²SCAN", "program": "dft", "known_error": "On oxides and halides in our tests, it missed measured formation enthalpies by 0.07 eV per atom and volumes by 1% on average. Its competing phases and elements may have used any of our builds. Put on one zero, their energies agreed within 0.13 meV per atom in nine of ten, but about one magnetic run in fifty ended in another state."}, "notes": ["A learned potential took the relaxation's first steps, and DFT finished it. No distortion of lower symmetry was looked for, except any that an order of spins or orbitals brings, so the crystal may be unstable against one.", "The values with spin–orbit coupling rest on a further run, with no atom moved and the spins started along c. All the others leave it out. In our tests on four compounds of Pb, formation energies lay 0.12 eV per atom below measured enthalpies on average without the coupling, and 0.03 below with it.", "The hull is built from a list of measured and predicted phases of these elements, in the same method. Most of those were relaxed by a learned potential and then loosely by DFT, which in a few left the potential's cell as it was.", "In our tests the cohesive energies of 22 transition metals missed by 0.4 eV per atom on average, and a compound carries its elements' errors in proportion.", "Without spin–orbit coupling, which lowers free atoms of Tl, Pb, Bi and Po, the cohesive energy is too high.", "The formation energy is relative to bcc Li, rhombohedral Bi, fcc Cu and O₂ molecules.", "Our list of phases has no other structure of this formula, so none was compared.", "The relaxed crystal is itself among the listed phases, one from the Materials Project.", "r²SCAN binds monovalent Cu in oxides too weakly against divalent Cu and the metal, by about 0.1 eV for each Cu atom in our test against measurement. So it makes Cu₂O unstable against CuO and Cu, though the real one is stable.", "r²SCAN can choose the wrong magnetic order, or give one to a crystal that really has none."], "caution": "Some of these results are doubtful; see the notes after them.", "values": {"formation_energy_eV_per_atom": -1.179, "energy_above_hull_meV_per_atom": 8, "cohesive_energy_eV_per_atom": 4.06, "band_gap_eV": 0.79, "gap_is_direct": false, "least_direct_gap_eV": 0.9, "density_g_per_cm3": 6.78, "volume_Å3_per_atom": 12.46, "magnetic_order": "antiferromagnetic", "kind_of_order_is_decided_in_this_method": true, "net_moment_μB_per_formula_unit": 0.0, "formation_energy_with_spin_orbit_eV_per_atom": -1.134, "band_gap_with_spin_orbit_eV": 0.78, "dimensions_of_bonding": 3, "is_polar": false, "nearest_neighbours_Å": {"Cu–O": 1.94, "Li–O": 1.97, "Bi–O": 2.17}, "neighbours": {"Li": "4 O at 1.97 Å [LiO₄ tetrahedron, angles 102 to 113°]", "Bi": "4 O at 2.17 Å [BiO₄, all to one side, with angles of 74 and 117°]", "Cu": "4 O at 1.94 Å [CuO₄ square, angles 85 to 95°]", "O": "2 Cu at 1.94 Å, 1 Li at 1.97 Å and 1 Bi at 2.17 Å"}, "shortest_distances_of_other_pairs_Å": {"Bi–Cu": 3.16, "Li–Cu": 3.23, "Cu–Cu": 3.38, "Li–Bi": 3.38}, "lowest_mixture_of_other_formulas": [{"formula": "Bi2CuO4", "space_group": "P4/ncc", "share_of_atoms": 0.438, "formation_energy_eV_per_atom": -1.162, "structure_is_from": "the Materials Project"}, {"formula": "Li2CuO2", "space_group": "Immm", "share_of_atoms": 0.312, "formation_energy_eV_per_atom": -1.555, "structure_is_from": "the Materials Project"}, {"formula": "CuO", "space_group": "C2/c", "share_of_atoms": 0.25, "formation_energy_eV_per_atom": -0.771, "structure_is_from": "the Materials Project"}], "energy_above_that_mixture_meV_per_atom": 8}, "structure": {"origin_choice": 2, "cell": {"a": 6.765, "c": 4.356}, "sites": [["Li", "2a", 0.75, 0.25, 0], ["Bi", "2c", 0.25, 0.25, 0.0256], ["Cu", "4e", 0, 0, 0.5], ["O", "8i", 0.25, 0.524, 0.2839]], "relaxed_in": "r²SCAN", "before_relaxation": {"source": "a calculated one from the Materials Project", "space_group": "P4/nmm", "origin_choice": 2, "cell": {"a": 6.923, "c": 4.285}, "sites": [["Li", "2a", 0.75, 0.25, 0], ["Bi", "2c", 0.25, 0.25, 0.0181], ["Cu", "4e", 0, 0, 0.5], ["O", "8i", 0.25, 0.521, 0.2895]]}}, "notes_on_the_results": {"notes": ["Through its 4 O, Li shares corners with 4 Bi and 8 Cu. Through its 4 O, Bi shares edges with 4 Cu, and corners with 4 Li. Through its 4 O, Cu shares edges with 2 Bi, and corners with 4 Li and 4 Cu (Cu–O–Cu 121°).", "In its magnetic order, a distortion strains the crystal by up to 2.6% and shifts atoms by up to 0.08 Å, which is averaged out in the structure that is given.", "The band gap is indirect, from R to a point near k = (0.27, 0.01, 0.19). The least direct gap lies at a point near k = (0.4, 0, 0.3). Here k is in the reciprocal axes of the conventional cell.", "Spin–orbit coupling changes the gap by at most a third, and on average narrows the direct gaps by under a third of the least one, so the bands are taken not to be inverted by it.", "Without a U, the gap in r²SCAN of a compound with moments on an open d shell can be several times too narrow."]}, "run_times": {"relaxation_and_ground_state": ["The learned potential PET-MAD, first guess at the structure, which DFT may not use (16 atoms): 13 s on 4 vCPUs (AMD EPYC).", "r²SCAN single point, 12 runs: from 16 s (16 atoms, 128 k-points, light settings) to 3.5 min (16 atoms, 192 k-points, spin-polarised) on 4 vCPUs, summing to 9.2 min.", "r²SCAN single point, 9 runs (spin-polarised, light settings): from 9 s to 28 s (both of those: 32 atoms, 64 k-points) on 16 vCPUs, summing to 2.9 min.", "r²SCAN relaxation, 2 runs (16 atoms, spin-polarised): 37 s (180 k-points, 2 steps) and 65 s (192 k-points, 8 steps) on 4 vCPUs (Intel Xeon).", "r²SCAN relaxation, 2 runs (spin-polarised, 6 steps): 4 s (16 atoms, 90 k-points) and 5 s (32 atoms, 45 k-points) on one H100 GPU.", "r²SCAN single point with band energies, 4 runs (16 atoms, spin-polarised): from 31 s (60 k-points, bands at 21 k-points) to 89 s (192 k-points, bands at 199 k-points) on 4 vCPUs (Intel Xeon), summing to 4.2 min.", "r²SCAN+SOC single point with band energies, 2 runs (16 atoms, 60 k-points): 47 s (with a search for the band edges over many further k-points) and 86 s (bands at 21 k-points) on 4 vCPUs (Intel Xeon).", "Together these used 1.9 vCPU-hours and 9 s of an H100."]}}